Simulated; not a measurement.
{"series": "A film of a polar (Pca2₁) fluorite-type crystal (111), 6 cation planes thick, at the polar bulk's lattice, between Ru(0001) electrodes, with 1/2 O added for each outermost cation at the top face", "what_changes": "the film", "about": "These values are gathered from the members' own records, and the series may have further members that aren't given here. A pair of members is compared in the methods that have both. The methods disagree on it if two put it in opposite orders, each by more than any stated margin, and it's otherwise too close to tell if one is within that margin. Signs are counted likewise. A percentage is null where the mean size is within the margin. Agreement between methods doesn't show that they're right.", "quantities": [{"quantity": "the electron barrier at the top electrode, with the polarisation pointing towards it, with HSE06's band edges, in eV", "methods_and_checks": ["Each is a shorted, periodic stack at 0 K, relaxed in r²SCAN+rVV10 in VASP from one domain, with interfaces that the learned potential PET-MAD proposed. The other methods are single points on that structure. The electrodes are strained onto the film, by amounts and in cells that can differ between members. An alloy is one ordered arrangement. A stack with an electrode of pure Fe, Co or Ni has collinear spin, and any other has no spin, even if it's magnetic. A barrier is the distance from the Fermi level to the film's band edge, extrapolated to its outermost cations along the straight line of the electrostatic potential at its middle's atoms, whose slope is the field. In a polar (001) fluorite that line is fitted with a tail from each face, which falls to 31% a plane, so its field is the one that the middle would have without the faces' distortions. The values with HSE06's edges are r²SCAN+rVV10's, moved by HSE06's shift of the edge in the film's bulk, so for one bulk their changes are r²SCAN+rVV10's own. These ideal interfaces miss our marks against measured ones, which are rough, oxidised and full of defects. Our 52 barriers with HSE06's edges are a mean of 0.6 eV (28%) off, counting three that we couldn't calculate as wholly wrong, and their changes between electrodes 0.47 eV (94%), with 71% of signs right. In GaN the Fermi level always came out too near the valence band, by up to 1.2 eV. In our own tests, HSE06 in the whole stack differed from its edges alone by a mean of 0.15 eV, and by up to 0.7 (25%). An electrode twice as thick moved two stacks' barriers by up to 0.07 eV (3%), and Quantum ESPRESSO matched VASP's PBEsol barriers to a mean of 0.01 eV (under 1%). Faces of nearly the same energy can have very different barriers, and the search can miss a lower one. Between HfO₂, Hf₀.₅Zr₀.₅O₂ and ZrO₂ on one electrode, beyond the usual shift between those films, 30% of the barriers differed by over 0.25 eV (14% of their mean), and the worst by 2.5 eV, which can reverse the change on switching. So such a difference may come from the face that was found, and not from the film or electrode."], "members": [{"member": "HfO₂", "note": "Its cell has 45 Å², with an electrode strained by up to 2%.", "HSE06's edges on r²SCAN+rVV10's line-up": 3.21}, {"member": "Hf₀.₅Zr₀.₅O₂", "note": "Its cell has 45 Å², with an electrode strained by up to 3%.", "HSE06's edges on r²SCAN+rVV10's line-up": 2.87}, {"member": "ZrO₂", "note": "Its cell has 46 Å², with an electrode strained by up to 3%.", "HSE06's edges on r²SCAN+rVV10's line-up": 2.63}]}, {"quantity": "the electron barrier at the top electrode, with the polarisation pointing towards it, in eV", "methods_and_checks": ["Each is a shorted, periodic stack at 0 K, relaxed in r²SCAN+rVV10 in VASP from one domain, with interfaces that the learned potential PET-MAD proposed. The other methods are single points on that structure. The electrodes are strained onto the film, by amounts and in cells that can differ between members. An alloy is one ordered arrangement. A stack with an electrode of pure Fe, Co or Ni has collinear spin, and any other has no spin, even if it's magnetic. A barrier is the distance from the Fermi level to the film's band edge, extrapolated to its outermost cations along the straight line of the electrostatic potential at its middle's atoms, whose slope is the field. In a polar (001) fluorite that line is fitted with a tail from each face, which falls to 31% a plane, so its field is the one that the middle would have without the faces' distortions. These ideal interfaces miss our marks against measured ones, which are rough, oxidised and full of defects. Our 52 barriers with HSE06's edges are a mean of 0.6 eV (28%) off, counting three that we couldn't calculate as wholly wrong, and their changes between electrodes 0.47 eV (94%), with 71% of signs right. In GaN the Fermi level always came out too near the valence band, by up to 1.2 eV. In our own tests, HSE06 in the whole stack differed from its edges alone by a mean of 0.15 eV, and by up to 0.7 (25%). An electrode twice as thick moved two stacks' barriers by up to 0.07 eV (3%), and Quantum ESPRESSO matched VASP's PBEsol barriers to a mean of 0.01 eV (under 1%). Faces of nearly the same energy can have very different barriers, and the search can miss a lower one. Between HfO₂, Hf₀.₅Zr₀.₅O₂ and ZrO₂ on one electrode, beyond the usual shift between those films, 30% of the barriers differed by over 0.25 eV (14% of their mean), and the worst by 2.5 eV, which can reverse the change on switching. So such a difference may come from the face that was found, and not from the film or electrode."], "members": [{"member": "HfO₂", "note": "Its cell has 45 Å², with an electrode strained by up to 2%.", "r²SCAN+rVV10": 2.79, "PBEsol": 2.44, "LDA": 2.35, "RPBE": 2.58, "TASK": 3.37}, {"member": "Hf₀.₅Zr₀.₅O₂", "note": "Its cell has 45 Å², with an electrode strained by up to 3%.", "r²SCAN+rVV10": 2.44, "PBEsol": 2.11, "LDA": 2.06, "RPBE": 2.19, "TASK": 2.88}, {"member": "ZrO₂", "note": "Its cell has 46 Å², with an electrode strained by up to 3%.", "r²SCAN+rVV10": 2.22, "PBEsol": 1.9, "LDA": 1.86, "RPBE": 1.97, "TASK": 2.62}], "agreement": {"margin": 0.05, "all methods": {"on_each_member's_sign": {"agree": 3, "disagree": 0}, "on_each_pair's_order": {"agree": 3, "disagree": 0}}, "PBEsol against r²SCAN+rVV10": {"on_each_member's_sign": {"agree": 3, "disagree": 0}, "on_each_pair's_order": {"agree": 3, "disagree": 0}, "mean_difference": -0.333, "mean_absolute_difference_as_percent_of_the_mean_size": 13.4, "mean_absolute_difference_in_changes_between_members_as_percent_of_their_mean_size": 5.3}, "LDA against r²SCAN+rVV10": {"on_each_member's_sign": {"agree": 3, "disagree": 0}, "on_each_pair's_order": {"agree": 3, "disagree": 0}, "mean_difference": -0.393, "mean_absolute_difference_as_percent_of_the_mean_size": 15.8, "mean_absolute_difference_in_changes_between_members_as_percent_of_their_mean_size": 14.0}, "RPBE against r²SCAN+rVV10": {"on_each_member's_sign": {"agree": 3, "disagree": 0}, "on_each_pair's_order": {"agree": 3, "disagree": 0}, "mean_difference": -0.237, "mean_absolute_difference_as_percent_of_the_mean_size": 9.5, "mean_absolute_difference_in_changes_between_members_as_percent_of_their_mean_size": 7.0}, "TASK against r²SCAN+rVV10": {"on_each_member's_sign": {"agree": 3, "disagree": 0}, "on_each_pair's_order": {"agree": 3, "disagree": 0}, "mean_difference": 0.473, "mean_absolute_difference_as_percent_of_the_mean_size": 19.1, "mean_absolute_difference_in_changes_between_members_as_percent_of_their_mean_size": 31.6}}}, {"quantity": "the electron barrier at the top electrode, with the polarisation pointing away from it, with HSE06's band edges, in eV", "methods_and_checks": ["Each is a shorted, periodic stack at 0 K, relaxed in r²SCAN+rVV10 in VASP from one domain, with interfaces that the learned potential PET-MAD proposed. The other methods are single points on that structure. The electrodes are strained onto the film, by amounts and in cells that can differ between members. An alloy is one ordered arrangement. A stack with an electrode of pure Fe, Co or Ni has collinear spin, and any other has no spin, even if it's magnetic. A barrier is the distance from the Fermi level to the film's band edge, extrapolated to its outermost cations along the straight line of the electrostatic potential at its middle's atoms, whose slope is the field. In a polar (001) fluorite that line is fitted with a tail from each face, which falls to 31% a plane, so its field is the one that the middle would have without the faces' distortions. The values with HSE06's edges are r²SCAN+rVV10's, moved by HSE06's shift of the edge in the film's bulk, so for one bulk their changes are r²SCAN+rVV10's own. These ideal interfaces miss our marks against measured ones, which are rough, oxidised and full of defects. Our 52 barriers with HSE06's edges are a mean of 0.6 eV (28%) off, counting three that we couldn't calculate as wholly wrong, and their changes between electrodes 0.47 eV (94%), with 71% of signs right. In GaN the Fermi level always came out too near the valence band, by up to 1.2 eV. In our own tests, HSE06 in the whole stack differed from its edges alone by a mean of 0.15 eV, and by up to 0.7 (25%). An electrode twice as thick moved two stacks' barriers by up to 0.07 eV (3%), and Quantum ESPRESSO matched VASP's PBEsol barriers to a mean of 0.01 eV (under 1%). Faces of nearly the same energy can have very different barriers, and the search can miss a lower one. Between HfO₂, Hf₀.₅Zr₀.₅O₂ and ZrO₂ on one electrode, beyond the usual shift between those films, 30% of the barriers differed by over 0.25 eV (14% of their mean), and the worst by 2.5 eV, which can reverse the change on switching. So such a difference may come from the face that was found, and not from the film or electrode."], "members": [{"member": "HfO₂", "note": "Its cell has 45 Å², with an electrode strained by up to 2%.", "HSE06's edges on r²SCAN+rVV10's line-up": 3.1}, {"member": "Hf₀.₅Zr₀.₅O₂", "note": "Its cell has 45 Å², with an electrode strained by up to 3%.", "HSE06's edges on r²SCAN+rVV10's line-up": 2.75}, {"member": "ZrO₂", "note": "Its cell has 46 Å², with an electrode strained by up to 3%.", "HSE06's edges on r²SCAN+rVV10's line-up": 2.53}]}, {"quantity": "the electron barrier at the top electrode, with the polarisation pointing away from it, in eV", "methods_and_checks": ["Each is a shorted, periodic stack at 0 K, relaxed in r²SCAN+rVV10 in VASP from one domain, with interfaces that the learned potential PET-MAD proposed. The other methods are single points on that structure. The electrodes are strained onto the film, by amounts and in cells that can differ between members. An alloy is one ordered arrangement. A stack with an electrode of pure Fe, Co or Ni has collinear spin, and any other has no spin, even if it's magnetic. A barrier is the distance from the Fermi level to the film's band edge, extrapolated to its outermost cations along the straight line of the electrostatic potential at its middle's atoms, whose slope is the field. In a polar (001) fluorite that line is fitted with a tail from each face, which falls to 31% a plane, so its field is the one that the middle would have without the faces' distortions. These ideal interfaces miss our marks against measured ones, which are rough, oxidised and full of defects. Our 52 barriers with HSE06's edges are a mean of 0.6 eV (28%) off, counting three that we couldn't calculate as wholly wrong, and their changes between electrodes 0.47 eV (94%), with 71% of signs right. In GaN the Fermi level always came out too near the valence band, by up to 1.2 eV. In our own tests, HSE06 in the whole stack differed from its edges alone by a mean of 0.15 eV, and by up to 0.7 (25%). An electrode twice as thick moved two stacks' barriers by up to 0.07 eV (3%), and Quantum ESPRESSO matched VASP's PBEsol barriers to a mean of 0.01 eV (under 1%). Faces of nearly the same energy can have very different barriers, and the search can miss a lower one. Between HfO₂, Hf₀.₅Zr₀.₅O₂ and ZrO₂ on one electrode, beyond the usual shift between those films, 30% of the barriers differed by over 0.25 eV (14% of their mean), and the worst by 2.5 eV, which can reverse the change on switching. So such a difference may come from the face that was found, and not from the film or electrode."], "members": [{"member": "HfO₂", "note": "Its cell has 45 Å², with an electrode strained by up to 2%.", "r²SCAN+rVV10": 2.68, "PBEsol": 2.32, "LDA": 2.24, "RPBE": 2.48, "TASK": 3.27}, {"member": "Hf₀.₅Zr₀.₅O₂", "note": "Its cell has 45 Å², with an electrode strained by up to 3%.", "r²SCAN+rVV10": 2.33, "PBEsol": 2.0, "LDA": 1.94, "RPBE": 2.07, "TASK": 2.77}, {"member": "ZrO₂", "note": "Its cell has 46 Å², with an electrode strained by up to 3%.", "r²SCAN+rVV10": 2.12, "PBEsol": 1.8, "LDA": 1.76, "RPBE": 1.86, "TASK": 2.52}], "agreement": {"margin": 0.05, "all methods": {"on_each_member's_sign": {"agree": 3, "disagree": 0}, "on_each_pair's_order": {"agree": 3, "disagree": 0}}, "PBEsol against r²SCAN+rVV10": {"on_each_member's_sign": {"agree": 3, "disagree": 0}, "on_each_pair's_order": {"agree": 3, "disagree": 0}, "mean_difference": -0.337, "mean_absolute_difference_as_percent_of_the_mean_size": 14.2, "mean_absolute_difference_in_changes_between_members_as_percent_of_their_mean_size": 7.1}, "LDA against r²SCAN+rVV10": {"on_each_member's_sign": {"agree": 3, "disagree": 0}, "on_each_pair's_order": {"agree": 3, "disagree": 0}, "mean_difference": -0.397, "mean_absolute_difference_as_percent_of_the_mean_size": 16.7, "mean_absolute_difference_in_changes_between_members_as_percent_of_their_mean_size": 14.3}, "RPBE against r²SCAN+rVV10": {"on_each_member's_sign": {"agree": 3, "disagree": 0}, "on_each_pair's_order": {"agree": 3, "disagree": 0}, "mean_difference": -0.24, "mean_absolute_difference_as_percent_of_the_mean_size": 10.1, "mean_absolute_difference_in_changes_between_members_as_percent_of_their_mean_size": 10.7}, "TASK against r²SCAN+rVV10": {"on_each_member's_sign": {"agree": 3, "disagree": 0}, "on_each_pair's_order": {"agree": 3, "disagree": 0}, "mean_difference": 0.477, "mean_absolute_difference_as_percent_of_the_mean_size": 20.1, "mean_absolute_difference_in_changes_between_members_as_percent_of_their_mean_size": 33.9}}}, {"quantity": "the upward polarisation in the film's middle, as a share of the bulk's at the same strain, after relaxing from the upward state", "methods_and_checks": ["Each is a shorted, periodic stack at 0 K, relaxed in r²SCAN+rVV10 in VASP from one domain, with interfaces that the learned potential PET-MAD proposed. The other methods are single points on that structure. The electrodes are strained onto the film, by amounts and in cells that can differ between members. An alloy is one ordered arrangement. A stack with an electrode of pure Fe, Co or Ni has collinear spin, and any other has no spin, even if it's magnetic. The barriers' changes on switching also miss our mark. Eight are a mean of 0.7 eV (130%) from measured ones, which is worse than guessing no change. SrRuO₃'s screening length on BaTiO₃ is 2.1 and 3.4 times two measured ones. An electrode twice as thick moved two stacks' changes by 0.05 eV (14 and 10%). Faces of nearly the same energy can have very different barriers, and the search can miss a lower one. Between HfO₂, Hf₀.₅Zr₀.₅O₂ and ZrO₂ on one electrode, beyond the usual shift between those films, 30% of the barriers differed by over 0.25 eV (14% of their mean), and the worst by 2.5 eV, which can reverse the change on switching. So such a difference may come from the face that was found, and not from the film or electrode."], "members": [{"member": "HfO₂", "note": "Its cell has 45 Å², with an electrode strained by up to 2%.", "r²SCAN+rVV10": 1.2}, {"member": "Hf₀.₅Zr₀.₅O₂", "note": "Its cell has 45 Å², with an electrode strained by up to 3%.", "r²SCAN+rVV10": 1.22}, {"member": "ZrO₂", "note": "Its cell has 46 Å², with an electrode strained by up to 3%.", "r²SCAN+rVV10": 1.24}]}, {"quantity": "the downward polarisation in the film's middle, as a share of the bulk's at the same strain, after relaxing from the downward state", "methods_and_checks": ["Each is a shorted, periodic stack at 0 K, relaxed in r²SCAN+rVV10 in VASP from one domain, with interfaces that the learned potential PET-MAD proposed. The other methods are single points on that structure. The electrodes are strained onto the film, by amounts and in cells that can differ between members. An alloy is one ordered arrangement. A stack with an electrode of pure Fe, Co or Ni has collinear spin, and any other has no spin, even if it's magnetic. The barriers' changes on switching also miss our mark. Eight are a mean of 0.7 eV (130%) from measured ones, which is worse than guessing no change. SrRuO₃'s screening length on BaTiO₃ is 2.1 and 3.4 times two measured ones. An electrode twice as thick moved two stacks' changes by 0.05 eV (14 and 10%). Faces of nearly the same energy can have very different barriers, and the search can miss a lower one. Between HfO₂, Hf₀.₅Zr₀.₅O₂ and ZrO₂ on one electrode, beyond the usual shift between those films, 30% of the barriers differed by over 0.25 eV (14% of their mean), and the worst by 2.5 eV, which can reverse the change on switching. So such a difference may come from the face that was found, and not from the film or electrode."], "members": [{"member": "HfO₂", "note": "Its cell has 45 Å², with an electrode strained by up to 2%.", "r²SCAN+rVV10": 0.89}, {"member": "Hf₀.₅Zr₀.₅O₂", "note": "Its cell has 45 Å², with an electrode strained by up to 3%.", "r²SCAN+rVV10": 0.9}, {"member": "ZrO₂", "note": "Its cell has 46 Å², with an electrode strained by up to 3%.", "r²SCAN+rVV10": 0.91}]}, {"quantity": "the top electrode's electron barrier with the polarisation pointing away from it, less that with it pointing towards it, in eV", "methods_and_checks": ["Each is a shorted, periodic stack at 0 K, relaxed in r²SCAN+rVV10 in VASP from one domain, with interfaces that the learned potential PET-MAD proposed. The other methods are single points on that structure. The electrodes are strained onto the film, by amounts and in cells that can differ between members. An alloy is one ordered arrangement. A stack with an electrode of pure Fe, Co or Ni has collinear spin, and any other has no spin, even if it's magnetic. A barrier is the distance from the Fermi level to the film's band edge, extrapolated to its outermost cations along the straight line of the electrostatic potential at its middle's atoms, whose slope is the field. In a polar (001) fluorite that line is fitted with a tail from each face, which falls to 31% a plane, so its field is the one that the middle would have without the faces' distortions. A cubic electrode on a perovskite starts from one registry in both polarities, and otherwise each polarity has its own lowest interfaces. A change in their bonding can outweigh the imperfect screening, and reverse the sign. The barriers' changes on switching also miss our mark. Eight are a mean of 0.7 eV (130%) from measured ones, which is worse than guessing no change. SrRuO₃'s screening length on BaTiO₃ is 2.1 and 3.4 times two measured ones. An electrode twice as thick moved two stacks' changes by 0.05 eV (14 and 10%). Faces of nearly the same energy can have very different barriers, and the search can miss a lower one. Between HfO₂, Hf₀.₅Zr₀.₅O₂ and ZrO₂ on one electrode, beyond the usual shift between those films, 30% of the barriers differed by over 0.25 eV (14% of their mean), and the worst by 2.5 eV, which can reverse the change on switching. So such a difference may come from the face that was found, and not from the film or electrode."], "members": [{"member": "HfO₂", "note": "Its cell has 45 Å², with an electrode strained by up to 2%.", "r²SCAN+rVV10": -0.11, "PBEsol": -0.11, "LDA": -0.11, "RPBE": -0.11, "TASK": -0.1}, {"member": "Hf₀.₅Zr₀.₅O₂", "note": "Its cell has 45 Å², with an electrode strained by up to 3%.", "r²SCAN+rVV10": -0.11, "PBEsol": -0.12, "LDA": -0.11, "RPBE": -0.12, "TASK": -0.11}, {"member": "ZrO₂", "note": "Its cell has 46 Å², with an electrode strained by up to 3%.", "r²SCAN+rVV10": -0.1, "PBEsol": -0.1, "LDA": -0.1, "RPBE": -0.1, "TASK": -0.1}], "agreement": {"margin": 0.05, "all methods": {"on_each_member's_sign": {"agree": 3, "disagree": 0}, "on_each_pair's_order": {"agree": 0, "disagree": 0, "too_close_to_tell": 3}}, "PBEsol against r²SCAN+rVV10": {"on_each_member's_sign": {"agree": 3, "disagree": 0}, "on_each_pair's_order": {"agree": 0, "disagree": 0, "too_close_to_tell": 3}, "mean_difference": -0.00333, "mean_absolute_difference_as_percent_of_the_mean_size": 3.1, "mean_absolute_difference_in_changes_between_members_as_percent_of_their_mean_size": null}, "LDA against r²SCAN+rVV10": {"on_each_member's_sign": {"agree": 3, "disagree": 0}, "on_each_pair's_order": {"agree": 0, "disagree": 0, "too_close_to_tell": 3}, "mean_difference": 0.0, "mean_absolute_difference_as_percent_of_the_mean_size": 0.0, "mean_absolute_difference_in_changes_between_members_as_percent_of_their_mean_size": null}, "RPBE against r²SCAN+rVV10": {"on_each_member's_sign": {"agree": 3, "disagree": 0}, "on_each_pair's_order": {"agree": 0, "disagree": 0, "too_close_to_tell": 3}, "mean_difference": -0.00333, "mean_absolute_difference_as_percent_of_the_mean_size": 3.1, "mean_absolute_difference_in_changes_between_members_as_percent_of_their_mean_size": null}, "TASK against r²SCAN+rVV10": {"on_each_member's_sign": {"agree": 3, "disagree": 0}, "on_each_pair's_order": {"agree": 0, "disagree": 0, "too_close_to_tell": 3}, "mean_difference": 0.00333, "mean_absolute_difference_as_percent_of_the_mean_size": 3.1, "mean_absolute_difference_in_changes_between_members_as_percent_of_their_mean_size": null}}}, {"quantity": "the top electrode's effective screening length, in Å", "methods_and_checks": ["Each is a shorted, periodic stack at 0 K, relaxed in r²SCAN+rVV10 in VASP from one domain, with interfaces that the learned potential PET-MAD proposed. The other methods are single points on that structure. The electrodes are strained onto the film, by amounts and in cells that can differ between members. An alloy is one ordered arrangement. A stack with an electrode of pure Fe, Co or Ni has collinear spin, and any other has no spin, even if it's magnetic. A barrier is the distance from the Fermi level to the film's band edge, extrapolated to its outermost cations along the straight line of the electrostatic potential at its middle's atoms, whose slope is the field. In a polar (001) fluorite that line is fitted with a tail from each face, which falls to 31% a plane, so its field is the one that the middle would have without the faces' distortions. The effective screening length is ε₀ times the barrier's change on switching, over the displacement field's. A cubic electrode on a perovskite starts from one registry in both polarities, and otherwise each polarity has its own lowest interfaces. A change in their bonding can outweigh the imperfect screening, and reverse the sign. The barriers' changes on switching also miss our mark. Eight are a mean of 0.7 eV (130%) from measured ones, which is worse than guessing no change. SrRuO₃'s screening length on BaTiO₃ is 2.1 and 3.4 times two measured ones. An electrode twice as thick moved two stacks' changes by 0.05 eV (14 and 10%). Faces of nearly the same energy can have very different barriers, and the search can miss a lower one. Between HfO₂, Hf₀.₅Zr₀.₅O₂ and ZrO₂ on one electrode, beyond the usual shift between those films, 30% of the barriers differed by over 0.25 eV (14% of their mean), and the worst by 2.5 eV, which can reverse the change on switching. So such a difference may come from the face that was found, and not from the film or electrode."], "members": [{"member": "HfO₂", "note": "Its cell has 45 Å², with an electrode strained by up to 2%.", "r²SCAN+rVV10": -0.015}, {"member": "Hf₀.₅Zr₀.₅O₂", "note": "Its cell has 45 Å², with an electrode strained by up to 3%.", "r²SCAN+rVV10": -0.015}, {"member": "ZrO₂", "note": "Its cell has 46 Å², with an electrode strained by up to 3%.", "r²SCAN+rVV10": -0.013}]}, {"quantity": "the built-in voltage, as the top's electron barrier less the bottom's at no displacement field, in V", "methods_and_checks": ["Each is a shorted, periodic stack at 0 K, relaxed in r²SCAN+rVV10 in VASP from one domain, with interfaces that the learned potential PET-MAD proposed. The other methods are single points on that structure. The electrodes are strained onto the film, by amounts and in cells that can differ between members. An alloy is one ordered arrangement. A stack with an electrode of pure Fe, Co or Ni has collinear spin, and any other has no spin, even if it's magnetic. A barrier is the distance from the Fermi level to the film's band edge, extrapolated to its outermost cations along the straight line of the electrostatic potential at its middle's atoms, whose slope is the field. In a polar (001) fluorite that line is fitted with a tail from each face, which falls to 31% a plane, so its field is the one that the middle would have without the faces' distortions. The four built-in voltages that we checked against measurements were a mean of 1.3 V (about 190%) off, and two had the wrong sign. Faces of nearly the same energy can have very different barriers, and the search can miss a lower one. Between HfO₂, Hf₀.₅Zr₀.₅O₂ and ZrO₂ on one electrode, beyond the usual shift between those films, 30% of the barriers differed by over 0.25 eV (14% of their mean), and the worst by 2.5 eV, which can reverse the change on switching. So such a difference may come from the face that was found, and not from the film or electrode."], "members": [{"member": "HfO₂", "note": "Its cell has 45 Å², with an electrode strained by up to 2%.", "r²SCAN+rVV10": 0.43, "PBEsol": 0.38, "LDA": 0.38, "RPBE": 0.4, "TASK": 0.5}, {"member": "Hf₀.₅Zr₀.₅O₂", "note": "Its cell has 45 Å², with an electrode strained by up to 3%.", "r²SCAN+rVV10": 0.38, "PBEsol": 0.33, "LDA": 0.33, "RPBE": 0.34, "TASK": 0.44}, {"member": "ZrO₂", "note": "Its cell has 46 Å², with an electrode strained by up to 3%.", "r²SCAN+rVV10": 0.34, "PBEsol": 0.29, "LDA": 0.3, "RPBE": 0.3, "TASK": 0.4}], "agreement": {"margin": 0.05, "all methods": {"on_each_member's_sign": {"agree": 3, "disagree": 0}, "on_each_pair's_order": {"agree": 1, "disagree": 0, "too_close_to_tell": 2}}, "PBEsol against r²SCAN+rVV10": {"on_each_member's_sign": {"agree": 3, "disagree": 0}, "on_each_pair's_order": {"agree": 1, "disagree": 0, "too_close_to_tell": 2}, "mean_difference": -0.05, "mean_absolute_difference_as_percent_of_the_mean_size": 13.0, "mean_absolute_difference_in_changes_between_members_as_percent_of_their_mean_size": 0.0}, "LDA against r²SCAN+rVV10": {"on_each_member's_sign": {"agree": 3, "disagree": 0}, "on_each_pair's_order": {"agree": 1, "disagree": 0, "too_close_to_tell": 2}, "mean_difference": -0.0467, "mean_absolute_difference_as_percent_of_the_mean_size": 12.2, "mean_absolute_difference_in_changes_between_members_as_percent_of_their_mean_size": 11.1}, "RPBE against r²SCAN+rVV10": {"on_each_member's_sign": {"agree": 3, "disagree": 0}, "on_each_pair's_order": {"agree": 1, "disagree": 0, "too_close_to_tell": 2}, "mean_difference": -0.0367, "mean_absolute_difference_as_percent_of_the_mean_size": 9.6, "mean_absolute_difference_in_changes_between_members_as_percent_of_their_mean_size": 11.1}, "TASK against r²SCAN+rVV10": {"on_each_member's_sign": {"agree": 3, "disagree": 0}, "on_each_pair's_order": {"agree": 1, "disagree": 0, "too_close_to_tell": 2}, "mean_difference": 0.0633, "mean_absolute_difference_as_percent_of_the_mean_size": 16.5, "mean_absolute_difference_in_changes_between_members_as_percent_of_their_mean_size": 11.1}}}, {"quantity": "the energy polarised upwards less downwards, in J/m²", "methods_and_checks": ["Each is a shorted, periodic stack at 0 K, relaxed in r²SCAN+rVV10 in VASP from one domain, with interfaces that the learned potential PET-MAD proposed. The other methods are single points on that structure. The electrodes are strained onto the film, by amounts and in cells that can differ between members. An alloy is one ordered arrangement. A stack with an electrode of pure Fe, Co or Ni has collinear spin, and any other has no spin, even if it's magnetic. These energies have no measured values to be checked against. Faces of nearly the same energy can have very different barriers, and the search can miss a lower one. Between HfO₂, Hf₀.₅Zr₀.₅O₂ and ZrO₂ on one electrode, beyond the usual shift between those films, 30% of the barriers differed by over 0.25 eV (14% of their mean), and the worst by 2.5 eV, which can reverse the change on switching. So such a difference may come from the face that was found, and not from the film or electrode."], "members": [{"member": "HfO₂", "note": "Its cell has 45 Å², with an electrode strained by up to 2%.", "r²SCAN+rVV10": -0.53, "PBEsol": -0.5, "LDA": -0.51, "RPBE": -0.48}, {"member": "Hf₀.₅Zr₀.₅O₂", "note": "Its cell has 45 Å², with an electrode strained by up to 3%.", "r²SCAN+rVV10": -0.53, "PBEsol": -0.51, "LDA": -0.52, "RPBE": -0.46}, {"member": "ZrO₂", "note": "Its cell has 46 Å², with an electrode strained by up to 3%.", "r²SCAN+rVV10": -0.56, "PBEsol": -0.53, "LDA": -0.54, "RPBE": -0.5}], "agreement": {"margin": 0.03, "all methods": {"on_each_member's_sign": {"agree": 3, "disagree": 0}, "on_each_pair's_order": {"agree": 0, "disagree": 0, "too_close_to_tell": 3}}, "PBEsol against r²SCAN+rVV10": {"on_each_member's_sign": {"agree": 3, "disagree": 0}, "on_each_pair's_order": {"agree": 0, "disagree": 0, "too_close_to_tell": 3}, "mean_difference": 0.0267, "mean_absolute_difference_as_percent_of_the_mean_size": 4.9, "mean_absolute_difference_in_changes_between_members_as_percent_of_their_mean_size": null}, "LDA against r²SCAN+rVV10": {"on_each_member's_sign": {"agree": 3, "disagree": 0}, "on_each_pair's_order": {"agree": 0, "disagree": 0, "too_close_to_tell": 3}, "mean_difference": 0.0167, "mean_absolute_difference_as_percent_of_the_mean_size": 3.1, "mean_absolute_difference_in_changes_between_members_as_percent_of_their_mean_size": null}, "RPBE against r²SCAN+rVV10": {"on_each_member's_sign": {"agree": 3, "disagree": 0}, "on_each_pair's_order": {"agree": 0, "disagree": 0, "too_close_to_tell": 3}, "mean_difference": 0.06, "mean_absolute_difference_as_percent_of_the_mean_size": 11.1, "mean_absolute_difference_in_changes_between_members_as_percent_of_their_mean_size": null}}}, {"quantity": "the energy of the change, with the film polarised upwards, in eV for each atom or OH added, removed or replaced, against the gases' molecules", "methods_and_checks": ["Each is a shorted, periodic stack at 0 K, relaxed in r²SCAN+rVV10 in VASP from one domain, with interfaces that the learned potential PET-MAD proposed. The other methods are single points on that structure. The electrodes are strained onto the film, by amounts and in cells that can differ between members. An alloy is one ordered arrangement. A stack with an electrode of pure Fe, Co or Ni has collinear spin, and any other has no spin, even if it's magnetic. These energies have no measured values to be checked against. Faces of nearly the same energy can have very different barriers, and the search can miss a lower one. Between HfO₂, Hf₀.₅Zr₀.₅O₂ and ZrO₂ on one electrode, beyond the usual shift between those films, 30% of the barriers differed by over 0.25 eV (14% of their mean), and the worst by 2.5 eV, which can reverse the change on switching. So such a difference may come from the face that was found, and not from the film or electrode."], "members": [{"member": "HfO₂", "note": "Its cell has 45 Å², with an electrode strained by up to 2%.", "r²SCAN+rVV10": -3.37, "PBEsol": -3.1, "LDA": -3.51, "RPBE": -2.63}, {"member": "Hf₀.₅Zr₀.₅O₂", "note": "Its cell has 45 Å², with an electrode strained by up to 3%.", "r²SCAN+rVV10": -3.28, "PBEsol": -3.03, "LDA": -3.44, "RPBE": -2.56}, {"member": "ZrO₂", "note": "Its cell has 46 Å², with an electrode strained by up to 3%.", "r²SCAN+rVV10": -3.33, "PBEsol": -3.07, "LDA": -3.48, "RPBE": -2.6}], "agreement": {"margin": 0.05, "all methods": {"on_each_member's_sign": {"agree": 3, "disagree": 0}, "on_each_pair's_order": {"agree": 1, "disagree": 0, "too_close_to_tell": 2}}, "PBEsol against r²SCAN+rVV10": {"on_each_member's_sign": {"agree": 3, "disagree": 0}, "on_each_pair's_order": {"agree": 1, "disagree": 0, "too_close_to_tell": 2}, "mean_difference": 0.26, "mean_absolute_difference_as_percent_of_the_mean_size": 7.8, "mean_absolute_difference_in_changes_between_members_as_percent_of_their_mean_size": 22.2}, "LDA against r²SCAN+rVV10": {"on_each_member's_sign": {"agree": 3, "disagree": 0}, "on_each_pair's_order": {"agree": 1, "disagree": 0, "too_close_to_tell": 2}, "mean_difference": -0.15, "mean_absolute_difference_as_percent_of_the_mean_size": 4.5, "mean_absolute_difference_in_changes_between_members_as_percent_of_their_mean_size": 22.2}, "RPBE against r²SCAN+rVV10": {"on_each_member's_sign": {"agree": 3, "disagree": 0}, "on_each_pair's_order": {"agree": 1, "disagree": 0, "too_close_to_tell": 2}, "mean_difference": 0.73, "mean_absolute_difference_as_percent_of_the_mean_size": 21.9, "mean_absolute_difference_in_changes_between_members_as_percent_of_their_mean_size": 22.2}}}, {"quantity": "the energy of the change, with the film polarised downwards, in eV for each atom or OH added, removed or replaced, against the gases' molecules", "methods_and_checks": ["Each is a shorted, periodic stack at 0 K, relaxed in r²SCAN+rVV10 in VASP from one domain, with interfaces that the learned potential PET-MAD proposed. The other methods are single points on that structure. The electrodes are strained onto the film, by amounts and in cells that can differ between members. An alloy is one ordered arrangement. A stack with an electrode of pure Fe, Co or Ni has collinear spin, and any other has no spin, even if it's magnetic. These energies have no measured values to be checked against. Faces of nearly the same energy can have very different barriers, and the search can miss a lower one. Between HfO₂, Hf₀.₅Zr₀.₅O₂ and ZrO₂ on one electrode, beyond the usual shift between those films, 30% of the barriers differed by over 0.25 eV (14% of their mean), and the worst by 2.5 eV, which can reverse the change on switching. So such a difference may come from the face that was found, and not from the film or electrode."], "members": [{"member": "HfO₂", "note": "Its cell has 45 Å², with an electrode strained by up to 2%.", "r²SCAN+rVV10": -2.63, "PBEsol": -2.39, "LDA": -2.79, "RPBE": -1.97}, {"member": "Hf₀.₅Zr₀.₅O₂", "note": "Its cell has 45 Å², with an electrode strained by up to 3%.", "r²SCAN+rVV10": -2.53, "PBEsol": -2.32, "LDA": -2.71, "RPBE": -1.9}, {"member": "ZrO₂", "note": "Its cell has 46 Å², with an electrode strained by up to 3%.", "r²SCAN+rVV10": -2.53, "PBEsol": -2.31, "LDA": -2.71, "RPBE": -1.89}], "agreement": {"margin": 0.05, "all methods": {"on_each_member's_sign": {"agree": 3, "disagree": 0}, "on_each_pair's_order": {"agree": 2, "disagree": 0, "too_close_to_tell": 1}}, "PBEsol against r²SCAN+rVV10": {"on_each_member's_sign": {"agree": 3, "disagree": 0}, "on_each_pair's_order": {"agree": 2, "disagree": 0, "too_close_to_tell": 1}, "mean_difference": 0.223, "mean_absolute_difference_as_percent_of_the_mean_size": 8.7, "mean_absolute_difference_in_changes_between_members_as_percent_of_their_mean_size": 30.0}, "LDA against r²SCAN+rVV10": {"on_each_member's_sign": {"agree": 3, "disagree": 0}, "on_each_pair's_order": {"agree": 2, "disagree": 0, "too_close_to_tell": 1}, "mean_difference": -0.173, "mean_absolute_difference_as_percent_of_the_mean_size": 6.8, "mean_absolute_difference_in_changes_between_members_as_percent_of_their_mean_size": 20.0}, "RPBE against r²SCAN+rVV10": {"on_each_member's_sign": {"agree": 3, "disagree": 0}, "on_each_pair's_order": {"agree": 2, "disagree": 0, "too_close_to_tell": 1}, "mean_difference": 0.643, "mean_absolute_difference_as_percent_of_the_mean_size": 25.1, "mean_absolute_difference_in_changes_between_members_as_percent_of_their_mean_size": 30.0}}}]}